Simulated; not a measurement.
{"formula": "Sc4SiAsSe2", "space_group": "P2/m", "property": "Bader charges", "method": {"name": "r²SCAN, with Bader's analysis of the density", "program": "our DFT code", "known_error": "In our tests on over 100 crystals, our DFT code's and VASP's mean charges of an element differed by 0.01 e in the median, and by about 0.3 e at most, in perchlorates, where our DFT code's match a calculation with all the electrons."}, "notes": ["A Bader charge is not an oxidation state: in a salt it's usually smaller, and in an alloy it also counts how the atoms share the space.", "Our own script averages the atoms' charges, and gives any maximum of the density on a bond between two like atoms of a non-metal or metalloid to those atoms.", "Electrons between the atoms, as in an electride, count as an atom's unless the density has a maximum there."], "structure": {"cell": {"a": 6.699, "b": 3.861, "c": 6.743, "beta": 109.27}, "sites": [["Sc", "2m", 0.2505, 0, 0.7654], ["Sc", "2n", 0.2418, 0.5, 0.2354], ["Si", "1a", 0, 0, 0], ["As", "1e", 0.5, 0.5, 0], ["Se", "1f", 0, 0.5, 0.5], ["Se", "1g", 0.5, 0, 0.5]], "relaxed_in": "r²SCAN", "starting_structure": "a calculated one from the Alexandria database"}, "values": {"mean_charges_e": {"Sc": 1.64, "Si": -1.92, "As": -1.77, "Se": -1.42}, "mean_basin_volumes_Å3": {"Sc": 11.3, "Si": 29.9, "As": 29.8, "Se": 29.8}}, "ground_state": {"method": "r²SCAN", "program": "our DFT code", "energy_above_hull_meV_per_atom": 8, "magnetic_order": "none"}, "run_times": {"this_property": ["Our DFT code, r²SCAN single point with Bader charges (8 atoms, 560 k-points): 15 s on 16 vCPUs (AMD EPYC)."]}}